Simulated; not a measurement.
{"formula": "CoRh3", "space_group": "P-6m2", "property": "Bader charges", "method": {"name": "r²SCAN, with Bader's analysis of the density", "program": "our DFT code", "known_error": "In our tests on over 100 crystals, our DFT code's and VASP's mean charges of an element differed by 0.01 e in the median, and by about 0.3 e at most, in perchlorates, where our DFT code's match a calculation with all the electrons."}, "notes": ["Sites are numbered by element in the order of the structure's list, and are given only where an element's atoms differ by 0.05 e or more.", "A Bader charge is not an oxidation state: in a salt it's usually smaller, and in an alloy it also counts how the atoms share the space.", "Our own script averages the atoms' charges, and gives any maximum of the density on a bond between two like atoms of a non-metal or metalloid to those atoms.", "Electrons between the atoms, as in an electride, count as an atom's unless the density has a maximum there.", "The remaining notes are on the crystal's structure and ground state.", "r²SCAN puts the magnetic metals Cr, Fe and Co too low in energy beside many of their compounds, so one that has been made can seem unstable, most of all where that element is among its competing phases.", "r²SCAN can give a metal moments that are too large, or that the real one lacks, and can choose the wrong order."], "caution": "The crystal's structure or ground state is in some doubt; see the notes after the results.", "values": {"mean_charges_e": {"Co": 0.35, "Rh": -0.12}, "charges_of_unlike_sites_e": {"Rh1": -0.02, "Rh2": -0.16}, "mean_basin_volumes_Å3": {"Co": 10.7, "Rh": 14.0}}, "structure": {"cell": {"a": 2.673, "c": 8.534}, "sites": [["Co", "1a", 0, 0, 0], ["Rh", "1b", 0, 0, 0.5], ["Rh", "2h", "1/3", "2/3", 0.2391]], "relaxed_in": "r²SCAN", "starting_structure": "a calculated one from the Alexandria database"}, "ground_state": {"method": "r²SCAN", "program": "our DFT code", "energy_above_hull_meV_per_atom": 42, "magnetic_order": "antiferromagnetic"}, "notes_on_the_results": {"notes": ["The remaining notes are on the crystal's structure and ground state.", "Another structure of this formula, one built by analogy with a form of FeRh₃, in space group P6_3/mmc, lies 26 meV per atom below the crystal."]}, "run_times": {"this_property": ["Our DFT code, r²SCAN single point with Bader charges (8 atoms, 972 k-points, spin-polarised): 2.6 min on 4 vCPUs (Intel Xeon)."]}}